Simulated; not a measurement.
{"formula": "Au2SbTe2", "space_group": "P-3m1", "property": "electric field gradients and quadrupole couplings", "method": {"name": "r²SCAN+rVV10", "program": "dft", "known_error": "These runs use's own PAW data, which differ from the ground state's."}, "notes": ["The gradients are for atoms at rest. Vzz is the tensor's principal value of largest size. A coupling is the size of eQVzz/h, for the isotope's tabulated quadrupole moment Q (Stone, IAEA, INDC(NDS)-0833, 2021).", "Spin–orbit coupling is left out, which can move the gradients at and beside Au, Sb and Te. In our tests it moved some heavy elements' by next to nothing, and Bi's in Bi₂Se₃ by over half."], "caution": "Some of these results are doubtful; see the notes after them.", "values": {"sites": {"Au": {"Vzz_1e21_V_per_m2": 6.06, "asymmetry": 0.0, "Vzz_axis": "along c", "isotope": "197Au", "quadrupole_coupling_size_MHz": 80.2, "highest_NQR_line_MHz": 40.1}, "Sb": {"Vzz_1e21_V_per_m2": 3.91, "asymmetry": 0.0, "isotope": "121Sb", "quadrupole_coupling_size_MHz": 51.4, "highest_NQR_line_MHz": 15.4}, "Te": {"Vzz_1e21_V_per_m2": 1.67, "asymmetry": 0.0}}}, "structure": {"cell": {"a": 4.055, "c": 8.925}, "sites": [["Au", "2d", "1/3", "2/3", 0.1854], ["Sb", "1a", 0, 0, 0], ["Te", "2d", "1/3", "2/3", 0.6508]], "relaxed_in": "r²SCAN+rVV10", "starting_structure": "a calculated one from the Alexandria database"}, "ground_state": {"method": "r²SCAN+rVV10", "program": "dft", "energy_above_hull_meV_per_atom": 109, "magnetic_order": "none"}, "notes_on_the_results": {"notes": ["By Löwdin's projections in the DFT code, Au's d orbitals hold 9.58 electrons, and dxy + dx²−y² − (dxz + dyz)/2 − dz² is −0.02, with z along the axis of Vzz. These counts move charge from anions to cations, so they compare only between sites with like neighbours, and to about 0.03 electron. A positive imbalance makes Vzz more positive, but uneven p orbitals, which aren't counted, often outweigh it.", "The gradient at Au is less sure than the known error says. Those of linear gold(I) were 11 to 38% too small, and those of square-planar gold(III) up to 1.9 mm/s off, most of all where the measured one is near zero.", "At Sb and Te, a coarser mesh of k-points may change the gradient by up to a quarter, or by 0.04 × 10²¹ V/m² where it is small."]}, "run_times": {"this_property": ["r²SCAN+rVV10 single point with electric field gradients (5 atoms, 3,600 k-points): 65 s on 4 vCPUs (Intel Xeon).", "r²SCAN+rVV10 single point with electric field gradients on a coarser k-mesh as a check (5 atoms, 1,701 k-points): 50 s on 4 vCPUs (Intel Xeon).", "r²SCAN+rVV10 single point (5 atoms, 882 k-points): 26 s on 4 vCPUs (Intel Xeon).", "Together these used 9.4 vCPU-minutes."]}}